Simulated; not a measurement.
{"formula": "Sc4FeRh", "space_group": "C2/c", "property": "magnetic moments under pressure", "method": {"name": "r²SCAN, from cells of slightly less and more volume with the shape and atoms relaxed, at 0 K", "program": "dft", "known_error": "In our tests of r²SCAN on three strongly magnetic metals, the net moment's fall with pressure was within 12% of the measured one in two of them, but three times too small in YFe₂, and in 29 crystals whose d ln m/d ln V was 1 or more, another meta-GGA found no magnetic order in half, and typically differed by a factor of two in the rest."}, "notes": ["The remaining notes are on the crystal's structure and ground state.", "r²SCAN puts the magnetic metals Cr, Fe and Co too low in energy beside many of their compounds, so one that has been made can seem unstable, most of all where that element is among its competing phases.", "r²SCAN can give a metal moments that are too large, or that the real one lacks, and can choose the wrong order."], "caution": "Some of these results are doubtful; see the notes after them.", "structure": {"cell": {"a": 8.258, "b": 12.191, "c": 5.523, "beta": 120.57}, "sites": [["Sc", "8f", 0.128, 0.1773, 0.0978], ["Sc", "8f", 0.1973, 0.4364, 0.2797], ["Fe", "4e", 0, 1.0012, 0.25], ["Rh", "4e", 0, 0.64, 0.25]], "relaxed_in": "r²SCAN", "starting_structure": "a calculated one from the Alexandria database"}, "values": {"log_moment_slope_with_log_volume": 1.36, "hydrostatic_bulk_modulus_GPa": 70.3}, "ground_state": {"method": "r²SCAN", "program": "dft", "energy_above_hull_meV_per_atom": 107, "magnetic_order": "antiferromagnetic"}, "notes_on_the_results": {"notes": ["With 2% less and more volume (steps of 0.02 in ln V), and the shape and atoms relaxed, in the same magnetic order, the pressure changes by +1.46 and −1.35 GPa, which is a bulk modulus of 70.3 GPa. Each 1% of volume changes a by 0.40%, b by 0.35% and c by 0.39%, and the angles too.", "The integral of the spin density's size, which is 0.72 μB per atom, changes by −2.78% when squeezed and by +2.67% when stretched, so d ln m/d ln V is 1.36.", "Its elastic constants didn't settle whether the structure is mechanically stable, and these results are for it with its symmetry kept."]}, "run_times": {"this_property": ["r²SCAN relaxation in a fixed cell, 9 runs (24 atoms, 216 k-points, spin-polarised): from 1.9 min (2 steps) to 6.1 min (4 steps) on 16 vCPUs (Intel Xeon), summing to 31 min."]}}